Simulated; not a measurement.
{"formula": "BaY2Te4", "space_group": "Pnma", "property": "point defect", "of": {"defect": "Ba on Y's site", "site": ["Y", "4c", 0.059, 0.25, 0.3906]}, "method": {"name": "DD-RSH-CAM supercell at one k-point, with the atoms held where r²SCAN+rVV10 left them after a search in PBEsol, and corrected for its size", "program": "VASP 6.6.1, with our DFT code for the band gap and the permittivities, and pydefect 0.10.1 for the correction"}, "notes": ["Only the nearest neighbours are listed, so longer bonds may be left out.", "A shallow level's depth isn't the hybrid's own, since the model takes its mass and permittivity from the study in r²SCAN.", "The remaining notes are on the crystal's structure and ground state.", "Without spin–orbit coupling, a narrow gap in r²SCAN+rVV10 of a compound of Sb, Te, Hg or Tl can be too wide as well as too narrow.", "With spin–orbit coupling a gap in r²SCAN+rVV10 is usually too narrow, so it needn't be nearer the real one than the gap without."], "caution": "Some of these results are doubtful; see the notes after them.", "values": {"host_band_gap_eV": 1.59, "stable_charges": [0, -1], "transition_levels": [{"charges": "0/-1", "above_valence_band_eV": 0.03, "below_conduction_band_eV": 1.56, "kind": "shallow acceptor"}]}, "structure": {"cell": {"a": 13.708, "b": 4.458, "c": 16.193}, "sites": [["Ba", "4c", 0.2385, 0.25, 0.1695], ["Y", "4c", 0.059, 0.25, 0.3906], ["Y", "4c", 0.0815, 0.25, 0.9036], ["Te", "4c", 0.0914, 0.25, 0.5765], ["Te", "4c", 0.2956, 0.25, 0.8387], ["Te", "4c", 0.3723, 0.25, 0.5292], ["Te", "4c", 0.4726, 0.25, 0.284]], "relaxed_in": "r²SCAN+rVV10", "starting_structure": "a measured one from the Crystallography Open Database"}, "ground_state": {"method": "r²SCAN+rVV10", "program": "our DFT code", "energy_above_hull_meV_per_atom": 0, "magnetic_order": "none"}, "notes_on_the_results": {"notes": ["Charges from +1 to −1 were calculated, in a supercell of 84 atoms whose images lie 13.4 Å apart. There, at one mean-value k-point, away from Γ, VASP relaxed ten defect structures with PBEsol, and then, with r²SCAN+rVV10, the best at each charge that the defect held. A relaxation stops, often at its first step in the second functional, once it is predicted to gain under 4 meV more in the first or 8 meV in the second, and that gain is counted. One that runs out of steps may have up to 50 meV left. The size correction (after Kumagai and Oba) uses a static permittivity of 14.2 to 15.8 by axis. Of two sites it is on the one that is lowest at a charge of −1, by 0.19 eV in PBEsol. Its other charges were started only there, and on another site its levels may differ.", "VASP then ran DD-RSH-CAM on two of the defect's structures and on the perfect cell, with the atoms held. Those are the states that were stable in r²SCAN or might become so, and the hybrid hasn't tested any other charge. The valence-band top is the perfect cell's highest level, moved by r²SCAN's step from its k-point to the true top, and the gap of 1.6 eV is DD-RSH-CAM's by our DFT code. These values leave out spin–orbit coupling, which narrows the ground state's gap by 0.20 eV. DD-RSH-CAM's share of exact exchange falls from 100% at short range to 13% at long range, which is the inverse of the crystal's electronic permittivity, and is half way between at 0.4 Å.", "As the Fermi level rises through the gap, the defect's charge goes from 0 to −1. (0/−1) is shallow: no deeper state of its hole was found, and a hydrogen-like model with a calculated band mass of 0.52 free-electron masses binds it by roughly 0.032 eV. No positive state was found to be stable in the gap.", "Counting from the valence-band top, the study from r²SCAN+rVV10's energies, in HSE06's gap of 1.4 eV, has (0/−1) shallow, about 0.032 eV from the valence-band top by a hydrogen-like model.", "At a charge of −1, it has 6 Te at 3.27 to 3.43 Å, where Y had 6 Te at 3.04 to 3.11 Å, and lies 0.4 Å off the site.", "In DD-RSH-CAM some of the charge is in a band at a charge of 0, so that state is left out.", "These further numbers aren't settled. A state at a charge of 0 isn't counted, since some of the charge is in a band. If it is counted, then by DD-RSH-CAM's own states, at 0 and −1, (0/−1) lies 0.13 eV above the valence-band top. The energy of so spread a hole depends on the cell. At its one k-point, the perfect crystal's highest filled level lies 0.19 eV below the valence-band top, and the hole gains up to 0.17 eV by exchange with itself.", "The remaining notes are on the crystal's structure and ground state.", "The ground state's band edges weren't searched for again with spin–orbit coupling, so its gap with that may be too wide."], "on_the_method": {"known_error": "This sort of defect wasn't checked systematically, but donors' levels deeper than 0.1 eV were 0.4 eV from measured ones on average, and anion vacancies' 0.2 eV."}}, "run_times": {"this_property": ["Our DFT code, r²SCAN DFPT permittivity and Born charges with their ground state (28 atoms, 24 k-points, further k-points of its own for the field's response): 2.7 min on 16 vCPUs (AMD EPYC).", "Our DFT code, RPA@r²SCAN dielectric matrix at one q-point with its ground state (28 atoms, 2 k-points, 4,128 empty bands, 100 eV screening cutoff): 8.7 min on 16 vCPUs (AMD EPYC).", "Our DFT code, DD-RSH-CAM single point (28 atoms, 6 k-points): 3.1 min on 32 vCPUs (AMD EPYC).", "Our DFT code, DD-RSH-CAM's screened stand-in single point with band energies (28 atoms, 6 k-points, bands at 2 k-points): 2.9 min on 32 vCPUs (AMD EPYC).", "Our DFT code, r²SCAN single point (28 atoms, 12 k-points): 37 s on 4 vCPUs (AMD EPYC).", "Our DFT code, r²SCAN single point (28 atoms, 60 k-points): 29 s on 16 vCPUs (AMD EPYC).", "Our DFT code, r²SCAN single point with band energies, 2 runs (28 atoms, 12 k-points): 16 s (bands at 7 k-points) and 62 s (bands at 76 k-points) on 16 vCPUs (AMD EPYC).", "Our DFT code, HSE06 single point with band energies (28 atoms, 6 k-points, bands at 2 k-points): 6.2 min on 32 vCPUs (Intel Xeon).", "Our DFT code, r²SCAN single point with band energies (28 atoms, 24 k-points, bands at 4 k-points): 62 s on 4 vCPUs (Intel Xeon Platinum 8259CL).", "Our DFT code, r²SCAN DFPT Γ-point phonons, permittivity and Born charges with their ground state (28 atoms, 24 k-points, further k-points of its own for the field's response): 13 s on one H100 GPU.", "pydefect, finite-size charge corrections, 13 runs: 2 to 5 s each on 4 vCPUs (AMD EPYC), summing to 41 s.", "Its runs, timed or not, include those on the perfect crystal, and the semilocal search for the defect's structures."]}}